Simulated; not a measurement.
{"material": "amorphous Hf₀.₆Ti₀.₄O₂ on GaN", "family": "amorphous insulators on GaN and silicon carbide", "design": {"channel": "GaN", "host": "Hf", "guest": "Ti", "share": 0.4, "nitrogen": 0}, "what": "one periodic stack of amorphous Hf₀.₆Ti₀.₄O₂ and GaN(0001), with two interfaces", "formula": "Ga120Hf21Ti14H18N120O79", "method": "Quenched from the melt with the learned potential PET-MAD, and partly relaxed in r²SCAN with the channel's inner planes held. The barriers use this stack's line-up, HSE06 edges for the channel, and dielectric-dependent PBE0 edges for the vibrating glass. The channel is two mirrored halves, whose backs are capped with hydrogen and face each other across a gap.", "check_against_measurements": {"summary": "Barriers for holes were compared with 18 photoemission values from three groups, mostly of simple oxides on GaN. A change of insulator within one group's values was 0.63 eV off, against 1.03 eV for predicting no change, but among the metal oxides alone it was hardly better than predicting no change. Barriers for electrons failed the same check (1.6 eV off, no better than no change), and oxynitrides, the interface's own dipole and the other properties are unchecked.", "properties": {"barrier for holes": {"bar": "missed, with an error in a change of 0.63 eV, where 0.5 was allowed and predicting no change gives 1.03", "least_change_taken_as_resolved": "0.65 eV"}}, "failed": {"barrier for electrons": "an error in a change of 1.63 eV, against a bar of 0.50 and 1.60 for predicting no change"}}, "known_limit": "Against 12 measured cases on GaN and SiC, ten of this method's conduction edges were within about 0.8 eV, as often high as low. MgO's was about 3 eV too low, and that of an oxide of Al and Ti 1.5 eV too high. So a change in the barrier for electrons between insulators was no better than predicting none.", "caveats": ["By our own rule, a cell is partly crystallised if its cations' strongest Bragg peak is over half a perfect crystal's. Glassy ones have 0.15 to 0.4 of it, and some lie between.", "The hybrid's gaps of these glasses can miss those of real films by about 2 eV either way. Silica's is 9.9 eV against a measured 8.9 (Afanas'ev and Stesmans, 2000), and MgO's barriers on GaN are 2.3 eV for holes and 0.1 for electrons, against a measured 1.2 and 2.8 (Supardan and colleagues, 2019)."], "against_photoemission": "This very pair wasn't compared. In the check's HfO₂ on GaN, the barrier for holes is 0.31 eV above the median of 2 series of measurements (whose values span 1.3 eV). This design may miss by another amount.", "quench_ps": 13.8, "partly_crystallised": false, "strongest_bragg_peak_of_the_cations": 0.3, "barriers_ev": {"electrons": 0.921, "holes": 1.258}, "r2scan_gap_at_one_k_point_ev": 2.346, "largest_force_left_ev_angstrom": 0.056, "structure_from_learned_potential": {"lattice_angstrom": [[9.567, 5.524, 0.0], [-9.567, 5.524, 0.0], [0.0, 0.0, 44.069]], "sites_fractional": [["Ga", 0.9917, 0.4926, 0.6347], ["Ga", 0.1586, 0.8257, 0.6369], ["Ga", 0.9949, 0.9957, 0.6373], ["Ga", 0.1577, 0.3283, 0.6374], ["Ga", 0.3268, 0.6573, 0.6369], ["Ga", 0.3231, 0.1618, 0.6357], ["Ga", 0.4951, 0.4953, 0.6358], ["Ga", 0.6601, 0.8248, 0.6391], ["Ga", 0.491, 0.9909, 0.6352], ["Ga", 0.6561, 0.3261, 0.6361], ["Ga", 0.8267, 0.6604, 0.6381], ["Ga", 0.8262, 0.1625, 0.6365], ["N", 0.1618, 0.6599, 0.6219], ["N", 0.3242, 0.9945, 0.6225], ["N", 0.1578, 0.1628, 0.6215], ["N", 0.3269, 0.4906, 0.6221], ["N", 0.4945, 0.8241, 0.6226], ["N", 0.4919, 0.3274, 0.6214], ["N", 0.6628, 0.6614, 0.6222], ["N", 0.826, 0.9944, 0.6239], ["N", 0.66, 0.1614, 0.6216], ["N", 0.8241, 0.4941, 0.6222], ["N", 0.9917, 0.8279, 0.6227], ["N", 0.993, 0.3272, 0.6215], ["Ga", 0.1667, 0.6661, 0.5778], ["Ga", 0.3319, 0.9994, 0.5779], ["Ga", 0.1654, 0.1665, 0.5777], ["Ga", 0.3324, 0.4984, 0.5779], ["Ga", 0.4998, 0.8315, 0.5782], ["Ga", 0.4991, 0.3328, 0.5775], ["Ga", 0.6667, 0.6663, 0.5781], ["Ga", 0.8323, 0.9989, 0.5786], ["Ga", 0.6663, 0.1664, 0.5776], ["Ga", 0.8317, 0.4996, 0.5778], ["Ga", 0.9987, 0.8326, 0.5783], ["Ga", 0.9996, 0.3324, 0.5775], ["N", 0.0, 0.5, 0.5632], ["N", 0.1667, 0.8333, 0.5632], ["N", 0.0, 0.0, 0.5632], ["N", 0.1667, 0.3333, 0.5632], ["N", 0.3333, 0.6667, 0.5632], ["N", 0.3333, 0.1667, 0.5632], ["N", 0.5, 0.5, 0.5632], ["N", 0.6667, 0.8333, 0.5632], ["N", 0.5, 0.0, 0.5632], ["N", 0.6667, 0.3333, 0.5632], ["N", 0.8333, 0.6667, 0.5632], ["N", 0.8333, 0.1667, 0.5632], ["Ga", 0.0, 0.5, 0.5188], ["Ga", 0.1667, 0.8333, 0.5188], ["Ga", 0.0, 0.0, 0.5188], ["Ga", 0.1667, 0.3333, 0.5188], ["Ga", 0.3333, 0.6667, 0.5188], ["Ga", 0.3333, 0.1667, 0.5188], ["Ga", 0.5, 0.5, 0.5188], ["Ga", 0.6667, 0.8333, 0.5188], ["Ga", 0.5, 0.0, 0.5188], ["Ga", 0.6667, 0.3333, 0.5188], ["Ga", 0.8333, 0.6667, 0.5188], ["Ga", 0.8333, 0.1667, 0.5188], ["N", 0.1667, 0.6667, 0.5043], ["N", 0.3333, 1.0, 0.5043], ["N", 0.1667, 0.1667, 0.5043], ["N", 0.3333, 0.5, 0.5043], ["N", 0.5, 0.8333, 0.5043], ["N", 0.5, 0.3333, 0.5043], ["N", 0.6667, 0.6667, 0.5043], ["N", 0.8333, 1.0, 0.5043], ["N", 0.6667, 0.1667, 0.5043], ["N", 0.8333, 0.5, 0.5043], ["N", 0.0, 0.8333, 0.5043], ["N", 1.0, 0.3333, 0.5043], ["Ga", 0.1667, 0.6667, 0.4599], ["Ga", 0.3333, 1.0, 0.4599], ["Ga", 0.1667, 0.1667, 0.4599], ["Ga", 0.3333, 0.5, 0.4599], ["Ga", 0.5, 0.8333, 0.4599], ["Ga", 0.5, 0.3333, 0.4599], ["Ga", 0.6667, 0.6667, 0.4599], ["Ga", 0.8333, 1.0, 0.4599], ["Ga", 0.6667, 0.1667, 0.4599], ["Ga", 0.8333, 0.5, 0.4599], ["Ga", 0.0, 0.8333, 0.4599], ["Ga", 1.0, 0.3333, 0.4599], ["N", 0.0, 0.5, 0.4453], ["N", 0.1667, 0.8333, 0.4453], ["N", 0.0, 0.0, 0.4453], ["N", 0.1667, 0.3333, 0.4453], ["N", 0.3333, 0.6667, 0.4453], ["N", 0.3333, 0.1667, 0.4453], ["N", 0.5, 0.5, 0.4453], ["N", 0.6667, 0.8333, 0.4453], ["N", 0.5, 0.0, 0.4453], ["N", 0.6667, 0.3333, 0.4453], ["N", 0.8333, 0.6667, 0.4453], ["N", 0.8333, 0.1667, 0.4453], ["Ga", 0.0, 0.5, 0.4009], ["Ga", 0.1667, 0.8333, 0.4009], ["Ga", 0.0, 0.0, 0.4009], ["Ga", 0.1667, 0.3333, 0.4009], ["Ga", 0.3333, 0.6667, 0.4009], ["Ga", 0.3333, 0.1667, 0.4009], ["Ga", 0.5, 0.5, 0.4009], ["Ga", 0.6667, 0.8333, 0.4009], ["Ga", 0.5, 0.0, 0.4009], ["Ga", 0.6667, 0.3333, 0.4009], ["Ga", 0.8333, 0.6667, 0.4009], ["Ga", 0.8333, 0.1667, 0.4009], ["N", 0.1667, 0.6667, 0.3864], ["N", 0.3333, 1.0, 0.3864], ["N", 0.1667, 0.1667, 0.3864], ["N", 0.3333, 0.5, 0.3864], ["N", 0.5, 0.8333, 0.3864], ["N", 0.5, 0.3333, 0.3864], ["N", 0.6667, 0.6667, 0.3864], ["N", 0.8333, 1.0, 0.3864], ["N", 0.6667, 0.1667, 0.3864], ["N", 0.8333, 0.5, 0.3864], ["N", 0.0, 0.8333, 0.3864], ["N", 1.0, 0.3333, 0.3864], ["H", 0.3333, 1.0, 0.3633], ["H", 0.1667, 0.1667, 0.3633], ["H", 0.3333, 0.5, 0.3633], ["H", 0.5, 0.8333, 0.3633], ["H", 0.6667, 0.6667, 0.3633], ["H", 0.6667, 0.1667, 0.3633], ["H", 0.8333, 0.5, 0.3633], ["H", 0.0, 0.8333, 0.3633], ["H", 1.0, 0.3333, 0.3633], ["Ga", 0.0022, 0.5019, 0.002], ["Ga", 0.1749, 0.8403, 0.9997], ["Ga", 0.0004, 0.9982, 0.9979], ["Ga", 0.1704, 0.3366, 0.0014], ["Ga", 0.3394, 0.6659, 1.0], ["Ga", 0.3417, 0.1711, 0.9994], ["Ga", 0.5006, 0.4992, 0.9995], ["Ga", 0.6699, 0.8364, 0.0004], ["Ga", 0.5021, 0.996, 0.0004], ["Ga", 0.6704, 0.3387, 0.0011], ["Ga", 0.8407, 0.6693, 0.0002], ["Ga", 0.8378, 0.163, 0.0006], ["N", 0.1725, 0.6706, 0.0133], ["N", 0.3397, 0.0047, 0.015], ["N", 0.1694, 0.1658, 0.0123], ["N", 0.337, 0.5003, 0.0157], ["N", 0.5028, 0.8322, 0.0156], ["N", 0.5031, 0.336, 0.0154], ["N", 0.6703, 0.667, 0.0128], ["N", 0.8379, 0.9986, 0.0155], ["N", 0.6701, 0.1679, 0.0127], ["N", 0.8366, 0.5029, 0.016], ["N", 0.006, 0.8365, 0.0145], ["N", 0.0013, 0.3334, 0.0155], ["Ga", 0.168, 0.6678, 0.0585], ["Ga", 0.3341, 0.0008, 0.0589], ["Ga", 0.1668, 0.1658, 0.058], ["Ga", 0.3342, 0.5003, 0.0593], ["Ga", 0.5002, 0.833, 0.0592], ["Ga", 0.5, 0.3337, 0.0591], ["Ga", 0.667, 0.6665, 0.0581], ["Ga", 0.8342, 0.9995, 0.0591], ["Ga", 0.6671, 0.1667, 0.0583], ["Ga", 0.8337, 0.5007, 0.0596], ["Ga", 0.0009, 0.8342, 0.0586], ["Ga", 0.0002, 0.3331, 0.0593], ["N", 0.0, 0.5, 0.0735], ["N", 0.1667, 0.8333, 0.0735], ["N", 0.0, 0.0, 0.0735], ["N", 0.1667, 0.3333, 0.0735], ["N", 0.3333, 0.6667, 0.0735], ["N", 0.3333, 0.1667, 0.0735], ["N", 0.5, 0.5, 0.0735], ["N", 0.6667, 0.8333, 0.0735], ["N", 0.5, 0.0, 0.0735], ["N", 0.6667, 0.3333, 0.0735], ["N", 0.8333, 0.6667, 0.0735], ["N", 0.8333, 0.1667, 0.0735], ["Ga", 0.0, 0.5, 0.1179], ["Ga", 0.1667, 0.8333, 0.1179], ["Ga", 0.0, 0.0, 0.1179], ["Ga", 0.1667, 0.3333, 0.1179], ["Ga", 0.3333, 0.6667, 0.1179], ["Ga", 0.3333, 0.1667, 0.1179], ["Ga", 0.5, 0.5, 0.1179], ["Ga", 0.6667, 0.8333, 0.1179], ["Ga", 0.5, 0.0, 0.1179], ["Ga", 0.6667, 0.3333, 0.1179], ["Ga", 0.8333, 0.6667, 0.1179], ["Ga", 0.8333, 0.1667, 0.1179], ["N", 0.1667, 0.6667, 0.1324], ["N", 0.3333, 1.0, 0.1324], ["N", 0.1667, 0.1667, 0.1324], ["N", 0.3333, 0.5, 0.1324], ["N", 0.5, 0.8333, 0.1324], ["N", 0.5, 0.3333, 0.1324], ["N", 0.6667, 0.6667, 0.1324], ["N", 0.8333, 1.0, 0.1324], ["N", 0.6667, 0.1667, 0.1324], ["N", 0.8333, 0.5, 0.1324], ["N", 0.0, 0.8333, 0.1324], ["N", 1.0, 0.3333, 0.1324], ["Ga", 0.1667, 0.6667, 0.1768], ["Ga", 0.3333, 1.0, 0.1768], ["Ga", 0.1667, 0.1667, 0.1768], ["Ga", 0.3333, 0.5, 0.1768], ["Ga", 0.5, 0.8333, 0.1768], ["Ga", 0.5, 0.3333, 0.1768], ["Ga", 0.6667, 0.6667, 0.1768], ["Ga", 0.8333, 1.0, 0.1768], ["Ga", 0.6667, 0.1667, 0.1768], ["Ga", 0.8333, 0.5, 0.1768], ["Ga", 0.0, 0.8333, 0.1768], ["Ga", 1.0, 0.3333, 0.1768], ["N", 0.0, 0.5, 0.1913], ["N", 0.1667, 0.8333, 0.1913], ["N", 0.0, 0.0, 0.1913], ["N", 0.1667, 0.3333, 0.1913], ["N", 0.3333, 0.6667, 0.1913], ["N", 0.3333, 0.1667, 0.1913], ["N", 0.5, 0.5, 0.1913], ["N", 0.6667, 0.8333, 0.1913], ["N", 0.5, 0.0, 0.1913], ["N", 0.6667, 0.3333, 0.1913], ["N", 0.8333, 0.6667, 0.1913], ["N", 0.8333, 0.1667, 0.1913], ["Ga", 0.0, 0.5, 0.2357], ["Ga", 0.1667, 0.8333, 0.2357], ["Ga", 0.0, 0.0, 0.2357], ["Ga", 0.1667, 0.3333, 0.2357], ["Ga", 0.3333, 0.6667, 0.2357], ["Ga", 0.3333, 0.1667, 0.2357], ["Ga", 0.5, 0.5, 0.2357], ["Ga", 0.6667, 0.8333, 0.2357], ["Ga", 0.5, 0.0, 0.2357], ["Ga", 0.6667, 0.3333, 0.2357], ["Ga", 0.8333, 0.6667, 0.2357], ["Ga", 0.8333, 0.1667, 0.2357], ["N", 0.1667, 0.6667, 0.2503], ["N", 0.3333, 1.0, 0.2503], ["N", 0.1667, 0.1667, 0.2503], ["N", 0.3333, 0.5, 0.2503], ["N", 0.5, 0.8333, 0.2503], ["N", 0.5, 0.3333, 0.2503], ["N", 0.6667, 0.6667, 0.2503], ["N", 0.8333, 1.0, 0.2503], ["N", 0.6667, 0.1667, 0.2503], ["N", 0.8333, 0.5, 0.2503], ["N", 0.0, 0.8333, 0.2503], ["N", 1.0, 0.3333, 0.2503], ["H", 0.3333, 1.0, 0.2734], ["H", 0.1667, 0.1667, 0.2734], ["H", 0.3333, 0.5, 0.2734], ["H", 0.5, 0.8333, 0.2734], ["H", 0.6667, 0.6667, 0.2734], ["H", 0.6667, 0.1667, 0.2734], ["H", 0.8333, 0.5, 0.2734], ["H", 0.0, 0.8333, 0.2734], ["H", 1.0, 0.3333, 0.2734], ["O", 0.146, 0.42, 0.9056], ["Hf", 0.9926, 0.3305, 0.937], ["O", 0.4717, 0.4713, 0.9576], ["O", 0.5151, 0.3232, 0.7858], ["Ti", 0.5264, 0.3556, 0.9323], ["O", 0.8868, 0.6779, 0.9587], ["O", 0.6763, 0.3927, 0.9605], ["Hf", 0.7232, 0.1952, 0.8866], ["O", 0.6641, 0.789, 0.6796], ["O", 0.8192, 0.6368, 0.6814], ["O", 0.3802, 0.2563, 0.8436], ["O", 0.7932, 0.2923, 0.7283], ["Hf", 0.9915, 0.1472, 0.7718], ["O", 0.8294, 0.3511, 0.9171], ["Ti", 0.2351, 0.0849, 0.8669], ["O", 0.9988, 0.7373, 0.7898], ["O", 0.1687, 0.2039, 0.8775], ["Hf", 0.5069, 0.8138, 0.9283], ["O", 0.6472, 0.1902, 0.786], ["O", 0.469, 0.6402, 0.7359], ["O", 0.7992, 0.0832, 0.7924], ["O", 0.6944, 0.5178, 0.9109], ["Hf", 0.4981, 0.1723, 0.8196], ["Ti", 0.6717, 0.9143, 0.8333], ["O", 0.389, 0.8799, 0.9033], ["O", 0.8417, 0.7814, 0.7342], ["O", 0.5265, 0.8052, 0.856], ["Hf", 0.6963, 0.3718, 0.758], ["O", 0.6028, 0.2891, 0.6776], ["O", 0.6079, 0.8316, 0.7922], ["O", 0.3064, 0.5988, 0.6766], ["Hf", 0.848, 0.2774, 0.8175], ["O", 0.8281, 0.4375, 0.7938], ["O", 0.6642, 0.0213, 0.9119], ["O", 0.5575, 0.5466, 0.859], ["O", 0.3253, 0.7791, 0.7174], ["Ti", 0.4679, 0.3258, 0.6998], ["O", 0.3966, 0.3776, 0.9065], ["O", 0.4016, 0.8482, 0.7749], ["O", 0.1229, 0.801, 0.7391], ["O", 0.9564, 0.4659, 0.6764], ["Hf", 0.0308, 0.839, 0.9299], ["O", 0.76, 0.0896, 0.8511], ["O", 0.6632, 0.7905, 0.907], ["O", 0.1864, 0.729, 0.8558], ["O", 0.0222, 0.0201, 0.6791], ["O", 0.327, 0.048, 0.7812], ["Hf", 0.6239, 0.1378, 0.7007], ["Hf", 0.8252, 0.9785, 0.9264], ["O", 0.1103, 0.3052, 0.6797], ["Hf", 0.9909, 0.6355, 0.7021], ["O", 0.1952, 0.2642, 0.7857], ["Hf", 0.3818, 0.8634, 0.8578], ["Ti", 0.0004, 0.8616, 0.7544], ["O", 0.8776, 0.5511, 0.7427], ["O", 0.6737, 0.8671, 0.9595], ["O", 0.9845, 0.6449, 0.9072], ["O", 0.6664, 0.2607, 0.846], ["Ti", 0.9522, 0.3227, 0.7051], ["O", 0.5376, 0.2045, 0.9102], ["Hf", 0.9993, 0.5768, 0.8618], ["Hf", 0.6679, 0.656, 0.7071], ["O", 0.3047, 0.1914, 0.677], ["Ti", 0.2924, 0.6107, 0.7156], ["O", 0.8736, 0.1517, 0.9598], ["Hf", 0.7264, 0.6852, 0.8814], ["Hf", 0.3443, 0.9363, 0.7432], ["O", 0.3768, 0.0415, 0.8556], ["Hf", 0.1886, 0.4347, 0.8063], ["Ti", 0.1331, 0.166, 0.7012], ["O", 0.7766, 0.8262, 0.8429], ["O", 0.2302, 0.59, 0.7732], ["O", 0.9749, 0.4822, 0.9606], ["O", 0.8098, 0.1803, 0.6789], ["O", 0.5148, 0.4901, 0.6784], ["O", 0.5215, 0.9879, 0.8208], ["O", 0.0215, 0.2502, 0.8294], ["O", 0.9092, 0.8689, 0.901], ["O", 0.9957, 0.3393, 0.7789], ["Hf", 0.9415, 0.8245, 0.8228], ["O", 0.118, 0.0578, 0.7422], ["O", 0.4759, 0.9579, 0.9593], ["Ti", 0.0685, 0.2893, 0.8711], ["O", 0.9271, 0.1739, 0.9018], ["O", 0.1961, 0.8851, 0.9583], ["O", 0.494, 0.9855, 0.6761], ["O", 0.6055, 0.4539, 0.7292], ["Ti", 0.8408, 0.5131, 0.9347], ["Ti", 0.4362, 0.6827, 0.7752], ["O", 0.0835, 0.5135, 0.7245], ["O", 0.9771, 0.9665, 0.9556], ["O", 0.5743, 0.0122, 0.7384], ["O", 0.9179, 0.3621, 0.8639], ["O", 0.9505, 0.9477, 0.7872], ["O", 0.1226, 0.7842, 0.6768], ["O", 0.4026, 0.6255, 0.9054], ["O", 0.1052, 0.9669, 0.8424], ["O", 0.2485, 0.4454, 0.8513], ["O", 0.3917, 0.1895, 0.9579], ["Hf", 0.3794, 0.027, 0.9316], ["O", 0.3699, 0.6564, 0.9589], ["Ti", 0.3292, 0.491, 0.9319], ["Ti", 0.3871, 0.4068, 0.8641], ["Ti", 0.6005, 0.9984, 0.7792], ["O", 0.4026, 0.5449, 0.8004], ["O", 0.053, 0.5169, 0.8199], ["O", 0.1705, 0.3686, 0.9603], ["O", 0.2074, 0.9932, 0.9049], ["Hf", 0.0233, 0.5652, 0.7737], ["O", 0.9918, 0.1952, 0.7278], ["Hf", 0.3318, 0.2201, 0.7638], ["O", 0.8745, 0.653, 0.8518], ["O", 0.317, 0.3089, 0.7249], ["O", 0.4585, 0.1627, 0.7283]]}, "structure_after_r2scan": {"lattice_angstrom": [[9.567, 5.524, 0.0], [-9.567, 5.524, 0.0], [0.0, 0.0, 44.069]], "sites_fractional": [["Ga", 0.9921, 0.4955, 0.6349], ["Ga", 0.1592, 0.8282, 0.6366], ["Ga", 0.9958, 0.9984, 0.6375], ["Ga", 0.1575, 0.3305, 0.6374], ["Ga", 0.3267, 0.6595, 0.6369], ["Ga", 0.3237, 0.1655, 0.6359], ["Ga", 0.496, 0.4982, 0.6357], ["Ga", 0.6606, 0.8278, 0.6389], ["Ga", 0.4919, 0.9937, 0.6355], ["Ga", 0.656, 0.3283, 0.636], ["Ga", 0.827, 0.663, 0.638], ["Ga", 0.8265, 0.1657, 0.6367], ["N", 0.162, 0.6619, 0.6218], ["N", 0.3252, 0.9977, 0.6227], ["N", 0.158, 0.1654, 0.6215], ["N", 0.327, 0.4929, 0.6222], ["N", 0.4943, 0.8263, 0.6227], ["N", 0.4923, 0.3303, 0.6213], ["N", 0.6633, 0.6642, 0.6222], ["N", 0.8269, 0.9976, 0.624], ["N", 0.6603, 0.1638, 0.6216], ["N", 0.8242, 0.4963, 0.6223], ["N", 0.992, 0.8305, 0.6227], ["N", 0.9931, 0.3299, 0.6216], ["Ga", 0.1667, 0.6663, 0.5778], ["Ga", 0.3321, 0.9999, 0.578], ["Ga", 0.1654, 0.1668, 0.5778], ["Ga", 0.3324, 0.4986, 0.578], ["Ga", 0.4997, 0.8319, 0.5782], ["Ga", 0.4991, 0.3331, 0.5775], ["Ga", 0.6669, 0.6667, 0.5781], ["Ga", 0.8324, 0.9995, 0.5788], ["Ga", 0.6663, 0.1667, 0.5777], ["Ga", 0.8318, 0.4999, 0.5779], ["Ga", 0.9985, 0.833, 0.5783], ["Ga", 0.9995, 0.3327, 0.5776], ["N", 0.0, 0.5, 0.5632], ["N", 0.1667, 0.8333, 0.5632], ["N", 0.0, 0.0, 0.5632], ["N", 0.1667, 0.3333, 0.5632], ["N", 0.3333, 0.6667, 0.5632], ["N", 0.3333, 0.1667, 0.5632], ["N", 0.5, 0.5, 0.5632], ["N", 0.6667, 0.8333, 0.5632], ["N", 0.5, 0.0, 0.5632], ["N", 0.6667, 0.3333, 0.5632], ["N", 0.8333, 0.6667, 0.5632], ["N", 0.8333, 0.1667, 0.5632], ["Ga", 0.0, 0.5, 0.5188], ["Ga", 0.1667, 0.8333, 0.5188], ["Ga", 0.0, 0.0, 0.5188], ["Ga", 0.1667, 0.3333, 0.5188], ["Ga", 0.3333, 0.6667, 0.5188], ["Ga", 0.3333, 0.1667, 0.5188], ["Ga", 0.5, 0.5, 0.5188], ["Ga", 0.6667, 0.8333, 0.5188], ["Ga", 0.5, 0.0, 0.5188], ["Ga", 0.6667, 0.3333, 0.5188], ["Ga", 0.8333, 0.6667, 0.5188], ["Ga", 0.8333, 0.1667, 0.5188], ["N", 0.1667, 0.6667, 0.5043], ["N", 0.3333, 1.0, 0.5043], ["N", 0.1667, 0.1667, 0.5043], ["N", 0.3333, 0.5, 0.5043], ["N", 0.5, 0.8333, 0.5043], ["N", 0.5, 0.3333, 0.5043], ["N", 0.6667, 0.6667, 0.5043], ["N", 0.8333, 1.0, 0.5043], ["N", 0.6667, 0.1667, 0.5043], ["N", 0.8333, 0.5, 0.5043], ["N", 0.0, 0.8333, 0.5043], ["N", 1.0, 0.3333, 0.5043], ["Ga", 0.1667, 0.6667, 0.4599], ["Ga", 0.3333, 1.0, 0.4599], ["Ga", 0.1667, 0.1667, 0.4599], ["Ga", 0.3333, 0.5, 0.4599], ["Ga", 0.5, 0.8333, 0.4599], ["Ga", 0.5, 0.3333, 0.4599], ["Ga", 0.6667, 0.6667, 0.4599], ["Ga", 0.8333, 1.0, 0.4599], ["Ga", 0.6667, 0.1667, 0.4599], ["Ga", 0.8333, 0.5, 0.4599], ["Ga", 0.0, 0.8333, 0.4599], ["Ga", 1.0, 0.3333, 0.4599], ["N", 0.0, 0.5, 0.4453], ["N", 0.1667, 0.8333, 0.4453], ["N", 0.0, 0.0, 0.4453], ["N", 0.1667, 0.3333, 0.4453], ["N", 0.3333, 0.6667, 0.4453], ["N", 0.3333, 0.1667, 0.4453], ["N", 0.5, 0.5, 0.4453], ["N", 0.6667, 0.8333, 0.4453], ["N", 0.5, 0.0, 0.4453], ["N", 0.6667, 0.3333, 0.4453], ["N", 0.8333, 0.6667, 0.4453], ["N", 0.8333, 0.1667, 0.4453], ["Ga", 0.0, 0.5, 0.4009], ["Ga", 0.1667, 0.8333, 0.4009], ["Ga", 0.0, 0.0, 0.4009], ["Ga", 0.1667, 0.3333, 0.4009], ["Ga", 0.3333, 0.6667, 0.4009], ["Ga", 0.3333, 0.1667, 0.4009], ["Ga", 0.5, 0.5, 0.4009], ["Ga", 0.6667, 0.8333, 0.4009], ["Ga", 0.5, 0.0, 0.4009], ["Ga", 0.6667, 0.3333, 0.4009], ["Ga", 0.8333, 0.6667, 0.4009], ["Ga", 0.8333, 0.1667, 0.4009], ["N", 0.1667, 0.6667, 0.3864], ["N", 0.3333, 1.0, 0.3864], ["N", 0.1667, 0.1667, 0.3864], ["N", 0.3333, 0.5, 0.3864], ["N", 0.5, 0.8333, 0.3864], ["N", 0.5, 0.3333, 0.3864], ["N", 0.6667, 0.6667, 0.3864], ["N", 0.8333, 1.0, 0.3864], ["N", 0.6667, 0.1667, 0.3864], ["N", 0.8333, 0.5, 0.3864], ["N", 0.0, 0.8333, 0.3864], ["N", 1.0, 0.3333, 0.3864], ["H", 0.3333, 1.0, 0.3633], ["H", 0.1667, 0.1667, 0.3633], ["H", 0.3333, 0.5, 0.3633], ["H", 0.5, 0.8333, 0.3633], ["H", 0.6667, 0.6667, 0.3633], ["H", 0.6667, 0.1667, 0.3633], ["H", 0.8333, 0.5, 0.3633], ["H", 0.0, 0.8333, 0.3633], ["H", 1.0, 0.3333, 0.3633], ["Ga", 0.0053, 0.5047, 0.0022], ["Ga", 0.1781, 0.8433, 0.9997], ["Ga", 0.0035, 0.0011, 0.9981], ["Ga", 0.1737, 0.3394, 0.0012], ["Ga", 0.3428, 0.6688, 0.9996], ["Ga", 0.3453, 0.1739, 0.9992], ["Ga", 0.5036, 0.502, 0.9993], ["Ga", 0.6732, 0.8396, 0.0], ["Ga", 0.5051, 0.9986, 0.0003], ["Ga", 0.6735, 0.342, 0.001], ["Ga", 0.8444, 0.6725, 0.0002], ["Ga", 0.8413, 0.166, 0.0004], ["N", 0.1759, 0.6734, 0.0132], ["N", 0.3431, 0.0076, 0.0149], ["N", 0.173, 0.1688, 0.0123], ["N", 0.3402, 0.5034, 0.0155], ["N", 0.5059, 0.8347, 0.0155], ["N", 0.5063, 0.339, 0.0153], ["N", 0.6734, 0.6699, 0.0126], ["N", 0.8408, 0.0015, 0.0154], ["N", 0.6734, 0.1709, 0.0126], ["N", 0.8398, 0.5058, 0.0159], ["N", 0.0093, 0.8395, 0.0145], ["N", 0.0048, 0.3362, 0.0154], ["Ga", 0.1686, 0.6683, 0.0584], ["Ga", 0.3346, 0.0013, 0.0588], ["Ga", 0.1672, 0.1662, 0.0579], ["Ga", 0.3345, 0.5007, 0.0592], ["Ga", 0.5006, 0.8333, 0.0591], ["Ga", 0.5003, 0.3341, 0.0591], ["Ga", 0.6674, 0.6669, 0.058], ["Ga", 0.8345, 0.9999, 0.059], ["Ga", 0.6675, 0.1671, 0.0582], ["Ga", 0.8339, 0.501, 0.0595], ["Ga", 0.0013, 0.8345, 0.0586], ["Ga", 0.0004, 0.3334, 0.0592], ["N", 0.0, 0.5, 0.0735], ["N", 0.1667, 0.8333, 0.0735], ["N", 0.0, 0.0, 0.0735], ["N", 0.1667, 0.3333, 0.0735], ["N", 0.3333, 0.6667, 0.0735], ["N", 0.3333, 0.1667, 0.0735], ["N", 0.5, 0.5, 0.0735], ["N", 0.6667, 0.8333, 0.0735], ["N", 0.5, 0.0, 0.0735], ["N", 0.6667, 0.3333, 0.0735], ["N", 0.8333, 0.6667, 0.0735], ["N", 0.8333, 0.1667, 0.0735], ["Ga", 0.0, 0.5, 0.1179], ["Ga", 0.1667, 0.8333, 0.1179], ["Ga", 0.0, 0.0, 0.1179], ["Ga", 0.1667, 0.3333, 0.1179], ["Ga", 0.3333, 0.6667, 0.1179], ["Ga", 0.3333, 0.1667, 0.1179], ["Ga", 0.5, 0.5, 0.1179], ["Ga", 0.6667, 0.8333, 0.1179], ["Ga", 0.5, 0.0, 0.1179], ["Ga", 0.6667, 0.3333, 0.1179], ["Ga", 0.8333, 0.6667, 0.1179], ["Ga", 0.8333, 0.1667, 0.1179], ["N", 0.1667, 0.6667, 0.1324], ["N", 0.3333, 1.0, 0.1324], ["N", 0.1667, 0.1667, 0.1324], ["N", 0.3333, 0.5, 0.1324], ["N", 0.5, 0.8333, 0.1324], ["N", 0.5, 0.3333, 0.1324], ["N", 0.6667, 0.6667, 0.1324], ["N", 0.8333, 1.0, 0.1324], ["N", 0.6667, 0.1667, 0.1324], ["N", 0.8333, 0.5, 0.1324], ["N", 0.0, 0.8333, 0.1324], ["N", 1.0, 0.3333, 0.1324], ["Ga", 0.1667, 0.6667, 0.1768], ["Ga", 0.3333, 1.0, 0.1768], ["Ga", 0.1667, 0.1667, 0.1768], ["Ga", 0.3333, 0.5, 0.1768], ["Ga", 0.5, 0.8333, 0.1768], ["Ga", 0.5, 0.3333, 0.1768], ["Ga", 0.6667, 0.6667, 0.1768], ["Ga", 0.8333, 1.0, 0.1768], ["Ga", 0.6667, 0.1667, 0.1768], ["Ga", 0.8333, 0.5, 0.1768], ["Ga", 0.0, 0.8333, 0.1768], ["Ga", 1.0, 0.3333, 0.1768], ["N", 0.0, 0.5, 0.1913], ["N", 0.1667, 0.8333, 0.1913], ["N", 0.0, 0.0, 0.1913], ["N", 0.1667, 0.3333, 0.1913], ["N", 0.3333, 0.6667, 0.1913], ["N", 0.3333, 0.1667, 0.1913], ["N", 0.5, 0.5, 0.1913], ["N", 0.6667, 0.8333, 0.1913], ["N", 0.5, 0.0, 0.1913], ["N", 0.6667, 0.3333, 0.1913], ["N", 0.8333, 0.6667, 0.1913], ["N", 0.8333, 0.1667, 0.1913], ["Ga", 0.0, 0.5, 0.2357], ["Ga", 0.1667, 0.8333, 0.2357], ["Ga", 0.0, 0.0, 0.2357], ["Ga", 0.1667, 0.3333, 0.2357], ["Ga", 0.3333, 0.6667, 0.2357], ["Ga", 0.3333, 0.1667, 0.2357], ["Ga", 0.5, 0.5, 0.2357], ["Ga", 0.6667, 0.8333, 0.2357], ["Ga", 0.5, 0.0, 0.2357], ["Ga", 0.6667, 0.3333, 0.2357], ["Ga", 0.8333, 0.6667, 0.2357], ["Ga", 0.8333, 0.1667, 0.2357], ["N", 0.1667, 0.6667, 0.2503], ["N", 0.3333, 1.0, 0.2503], ["N", 0.1667, 0.1667, 0.2503], ["N", 0.3333, 0.5, 0.2503], ["N", 0.5, 0.8333, 0.2503], ["N", 0.5, 0.3333, 0.2503], ["N", 0.6667, 0.6667, 0.2503], ["N", 0.8333, 1.0, 0.2503], ["N", 0.6667, 0.1667, 0.2503], ["N", 0.8333, 0.5, 0.2503], ["N", 0.0, 0.8333, 0.2503], ["N", 1.0, 0.3333, 0.2503], ["H", 0.3333, 1.0, 0.2734], ["H", 0.1667, 0.1667, 0.2734], ["H", 0.3333, 0.5, 0.2734], ["H", 0.5, 0.8333, 0.2734], ["H", 0.6667, 0.6667, 0.2734], ["H", 0.6667, 0.1667, 0.2734], ["H", 0.8333, 0.5, 0.2734], ["H", 0.0, 0.8333, 0.2734], ["H", 1.0, 0.3333, 0.2734], ["O", 0.1534, 0.4299, 0.9057], ["Hf", 0.9998, 0.3373, 0.9371], ["O", 0.4767, 0.4761, 0.9574], ["O", 0.5205, 0.3329, 0.7858], ["Ti", 0.5331, 0.362, 0.9323], ["O", 0.8938, 0.6841, 0.959], ["O", 0.683, 0.3987, 0.9606], ["Hf", 0.7305, 0.2031, 0.8869], ["O", 0.6675, 0.7961, 0.6794], ["O", 0.8224, 0.6445, 0.6812], ["O", 0.3882, 0.268, 0.8443], ["O", 0.7968, 0.3028, 0.7281], ["Hf", 0.998, 0.1582, 0.7722], ["O", 0.8369, 0.3588, 0.9171], ["Ti", 0.2431, 0.0943, 0.8677], ["O", 0.0057, 0.748, 0.7895], ["O", 0.1703, 0.2078, 0.8775], ["Hf", 0.5148, 0.8203, 0.9278], ["O", 0.6545, 0.2019, 0.7861], ["O", 0.4739, 0.6502, 0.7358], ["O", 0.8049, 0.0931, 0.7928], ["O", 0.7013, 0.5248, 0.9112], ["Hf", 0.5058, 0.1844, 0.8201], ["Ti", 0.6826, 0.9235, 0.8329], ["O", 0.3991, 0.8884, 0.9028], ["O", 0.8459, 0.7911, 0.7341], ["O", 0.5331, 0.8141, 0.8545], ["Hf", 0.7029, 0.3834, 0.7582], ["O", 0.6048, 0.2955, 0.6774], ["O", 0.6159, 0.8432, 0.7917], ["O", 0.3092, 0.6068, 0.677], ["Hf", 0.8539, 0.2867, 0.8177], ["O", 0.835, 0.4474, 0.794], ["O", 0.6723, 0.0295, 0.9121], ["O", 0.569, 0.558, 0.8586], ["O", 0.328, 0.7881, 0.7177], ["Ti", 0.4712, 0.3345, 0.6999], ["O", 0.4028, 0.3825, 0.9063], ["O", 0.4067, 0.8573, 0.7753], ["O", 0.1268, 0.8128, 0.7384], ["O", 0.9622, 0.4764, 0.6765], ["Hf", 0.0384, 0.8459, 0.9302], ["O", 0.7654, 0.0976, 0.851], ["O", 0.6724, 0.8008, 0.906], ["O", 0.1964, 0.7378, 0.8557], ["O", 0.0263, 0.0281, 0.6791], ["O", 0.3304, 0.0574, 0.7812], ["Hf", 0.6275, 0.147, 0.701], ["Hf", 0.8333, 0.9861, 0.9264], ["O", 0.1116, 0.3118, 0.6796], ["Hf", 0.9944, 0.6452, 0.7022], ["O", 0.2025, 0.2763, 0.7854], ["Hf", 0.3907, 0.8745, 0.8575], ["Ti", 0.0051, 0.8723, 0.7544], ["O", 0.883, 0.5617, 0.7432], ["O", 0.68, 0.8714, 0.9592], ["O", 0.9924, 0.6529, 0.9076], ["O", 0.6739, 0.2706, 0.8464], ["Ti", 0.957, 0.332, 0.7053], ["O", 0.5437, 0.2115, 0.9104], ["Hf", 0.0097, 0.5861, 0.8625], ["Hf", 0.6714, 0.6649, 0.7072], ["O", 0.3075, 0.2016, 0.6768], ["Ti", 0.2961, 0.6201, 0.7161], ["O", 0.8807, 0.1579, 0.9597], ["Hf", 0.7375, 0.6944, 0.8814], ["Hf", 0.3486, 0.9456, 0.7439], ["O", 0.3864, 0.0534, 0.8561], ["Hf", 0.196, 0.4453, 0.8064], ["Ti", 0.1359, 0.1743, 0.7013], ["O", 0.7863, 0.8356, 0.8428], ["O", 0.2366, 0.5992, 0.7727], ["O", 0.9821, 0.4882, 0.9607], ["O", 0.8128, 0.1899, 0.6789], ["O", 0.5195, 0.4981, 0.6781], ["O", 0.527, 0.0007, 0.8204], ["O", 0.0281, 0.2591, 0.8292], ["O", 0.9181, 0.8766, 0.901], ["O", 0.0022, 0.3492, 0.7791], ["Hf", 0.9523, 0.8357, 0.8228], ["O", 0.1214, 0.0686, 0.7421], ["O", 0.4822, 0.9628, 0.9592], ["Ti", 0.0759, 0.2986, 0.871], ["O", 0.9337, 0.1828, 0.9017], ["O", 0.2029, 0.8902, 0.9584], ["O", 0.5015, 0.994, 0.6763], ["O", 0.6093, 0.4624, 0.7291], ["Ti", 0.8478, 0.52, 0.935], ["Ti", 0.4424, 0.6939, 0.7752], ["O", 0.0866, 0.5221, 0.7248], ["O", 0.9835, 0.9721, 0.9559], ["O", 0.5757, 0.0228, 0.7389], ["O", 0.9261, 0.3701, 0.8641], ["O", 0.9569, 0.9583, 0.7876], ["O", 0.1264, 0.7907, 0.6764], ["O", 0.4123, 0.6311, 0.905], ["O", 0.118, 0.9772, 0.8421], ["O", 0.2552, 0.4517, 0.8512], ["O", 0.3981, 0.1948, 0.9578], ["Hf", 0.3865, 0.0329, 0.9317], ["O", 0.3749, 0.6616, 0.9585], ["Ti", 0.3356, 0.4977, 0.9319], ["Ti", 0.3985, 0.4201, 0.8643], ["Ti", 0.605, 0.0093, 0.7798], ["O", 0.4093, 0.5578, 0.8007], ["O", 0.0604, 0.5267, 0.82], ["O", 0.1765, 0.3721, 0.9601], ["O", 0.2144, 0.9986, 0.9052], ["Hf", 0.0288, 0.574, 0.774], ["O", 0.9972, 0.2064, 0.7281], ["Hf", 0.3382, 0.2305, 0.7637], ["O", 0.8882, 0.6659, 0.8521], ["O", 0.3201, 0.3178, 0.7248], ["O", 0.4609, 0.1724, 0.7281]]}, "definitions": "The barrier for holes is the channel's valence edge less the insulator's, and that for electrons is the insulator's conduction edge less the channel's. By our own rule, the glass's valence edge passes over one filled level for every 20 anions, which in oxides usually puts it 0.2 to 0.7 eV under the highest, and with nitrogen can put it further. Its conduction edge passes over up to as many empty levels that are spread over fewer than ten atoms.", "run_times": ["r²SCAN and HSE06 on the channel's crystal (4 atoms): 11 s on 16 vCPUs (Intel Xeon).", "melt, quench and vibrations of the glass with PET-MAD, 6 runs (105 atoms): 1,919 to 3,175 s each on 4 vCPUs (AMD EPYC).", "r²SCAN relaxation of the glass in the DFT code, 6 runs (105 atoms): 136 to 359 s each on 16 vCPUs (AMD EPYC).", "levels of the glass in the DFT code, once with HSE06 and twice with dielectric-dependent PBE0, 6 runs (105 atoms): 445 to 846 s each on 16 vCPUs (AMD EPYC, Intel Xeon).", "melt and quench of the insulator on the channel with PET-MAD, 10 runs (282 atoms): 1,068 to 2,437 s each on 16 vCPUs (AMD EPYC, Intel Xeon).", "r²SCAN relaxation of the stack in the DFT code, 10 runs (372 atoms): 495 to 902 s each on 16 vCPUs (AMD EPYC, Intel Xeon)."]}